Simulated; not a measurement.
{"formula": "Ta2CAs", "space_group": "R3m", "property": "optical response and colour of a metal", "method": {"name": "r²SCAN", "program": "dft", "known_error": "In our tests on 21 metals, its reflectance near 633 nm missed the measured one by 4 percentage points in the median, but by 19 to 28 in copper, TiN and AuAl₂, and in an earlier test by 38 in VN."}, "notes": ["The spectrum is that of independent particles, without local fields or spin–orbit coupling. The free electrons' damping isn't calculated, but taken as 0.1 eV. The transitions between bands are smeared by 0.1 eV, and their lifetimes, which would smooth peaks and dips, are left out.", "A reflectance is a flat surface's at normal incidence, and the colour is that of its mirror reflection in daylight. They and ε are means over polarisations. The film is free-standing and has that mean ε, and the sunlight is AM1.5G. The sphere is far smaller than the wavelength, and a value for a range is a mean over photon energy. The dip is the lowest clear local minimum from 390 to 750 nm, and its place is only rough.", "The lowest plasmon is taken as the first energy at which ε₁ rises through zero with an ε₂ under 2, or under 5 if that zero is sharp. The strongest peak of energy loss can lie far higher. Over 8 eV ε₁ often grazes zero, so the plasmon can be many eV wide, and another zero could have counted. Its energy hasn't been tested against measurement."], "caution": "The crystal's structure or ground state is in some doubt; see the notes after the results.", "structure": {"cell": {"a": 3.289, "c": 18.085}, "sites": [["Ta", "3a", 0, 0, 0], ["Ta", "3a", 0, 0, 0.2052], ["C", "3a", 0, 0, 0.6008], ["As", "3a", 0, 0, 0.7694]], "relaxed_in": "r²SCAN", "starting_structure": "a calculated one from the Alexandria database"}, "values": {"unscreened_plasma_energy_of_free_electrons_eV": 5.9, "least_unscreened_plasma_energy_over_polarisations_eV": 5.72, "polarisation_of_plasmon_and_onset": "none, as they are those of the mean ε", "lowest_plasmon_eV": 22.36, "interband_onset_eV": null, "reflectance_percent": {"450 nm": 47, "550 nm": 46, "633 nm": 44, "650 nm": 44}, "permittivity_at_633_nm": {"ε1": 4.4, "ε2": 15}, "dip_in_reflectance": {"wavelength_nm": 640, "reflectance_percent": 44}, "interband_ε2": {"0.5 eV": 25, "0.75 eV": 22, "1 eV": 20, "1.25 eV": 19, "1.5 eV": 21, "2 eV": 15, "3 eV": 17, "5 eV": 11}, "colour_CIELAB": {"L*": 73, "a*": -2, "b*": -1, "C*": 2}, "sunlight_absorbed_by_an_opaque_piece_percent": 44, "daylight_through_a_10_nm_film_percent": 27, "width_of_hyperbolic_range_eV": 0.0, "absorption_of_a_small_sphere_in_water_um2_per_um3": {"400 to 700 nm": 12, "700 to 1350 nm": 7.1}, "mean_interband_ε2_from_800_to_2500_nm": 21}, "ground_state": {"method": "r²SCAN", "program": "dft", "energy_above_hull_meV_per_atom": 64, "magnetic_order": "none"}, "notes_on_the_results": {"notes": ["The free electrons' plasma energy is 5.90 eV (5.7 across c and 6.2 along c). The mean ε₁ first rises through zero at 1.72 eV, but with an ε₂ of 16 that is too damped to count as a plasmon. The lowest zero that is sharp, or has little loss, is the plasmon at 22.36 eV.", "The mean ε₂ of the transitions between bands is already over 1 at 0.3 eV, the lowest energy that is looked at, so no onset is given. A clear window, in which it stays under 1 just above the plasmon, is looked for only where the plasmon lies under 5 eV.", "At 633 nm, by axis, ε is 5.5 + 12i across c and 2.4 + 22i along c. Depending on the polarisation, it reflects 39% across c and 53% along c, a contrast of 14 points.", "Between 0.5 and 5 eV, a small sphere of it in water absorbs with its most prominent peak at 1.76 eV, where its cross-section for each volume is 12 μm² per μm³ and ε is 1.1 + 12i for the polarisation that absorbs most. By 5 eV that cross-section has risen further, to 42. The sphere's plasmon needs ε₁ near −3.5 and a small ε₂.", "From 4.39 eV to 5.11 eV, ε₁ is negative for one polarisation and positive for another, and that is the widest of several such stretches. But to count as hyperbolic it has to be larger in size than ε₂ in both, and no such range is 0.05 eV wide. Within that stretch it comes nearest at 4.84 eV, where ε is 1.7 + 12i across c and −1.1 + 12i along c.", "The remaining notes are on the crystal's structure and ground state.", "The crystal lies 64 meV per atom above another structure of this formula, one built by analogy with a form of Nb₂CAs, in space group P6_3/mmc."]}, "run_times": {"this_property": ["r²SCAN single point with independent-particle optics (4 atoms, 1,323 k-points, 53 bands, k·p interpolation between the k-points): 51 s on 4 vCPUs (AMD EPYC)."]}}